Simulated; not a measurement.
{"formula": "ThOS", "space_group": "P4/nmm", "property": "lattice thermal conductivity", "of": {"temperature_K": 600}, "method": {"name": "the phonons' Boltzmann equation with three-phonon, four-phonon and isotope scattering, and wave-like tunnelling between branches, on forces from r²SCAN", "program": "The DFT code, phono3py 4.13 and FourPhonon 1.3, with our own scripts for the force constants", "known_error": "In our test of r²SCAN near 300 K on 44 crystals that are bonded in three dimensions, it lay typically 13% above single crystals' measured values and 50% above polycrystals', and one in ten was off by a factor of 2."}, "notes": ["The conductivity is a mean over directions, for the perfect lattice as it is at 0 K, whether or not that survives to this temperature.", "The force constants were fitted to the forces in 108 randomly displaced supercells, with Born charges found by perturbation theory with r²SCAN.", "The strongest bonds set the cubic forces' share, which says little of a loosely held atom.", "The carriers' medians are weighted by the heat that each mode carries, and that of the free path needn't be the product of the other two. These medians follow whichever modes still carry the heat, so more scattering can raise them.", "Branches are counted from the lowest at each wavevector.", "The phonons' mesh has 2,025 wavevectors, and a listed mode's share of the heat is that of all its equivalent wavevectors together. The modes nearest Γ also stand for the longer waves that the mesh misses, so their shares, and those of the lowest frequencies, depend on the mesh.", "Tunnelling between branches is in the conductivity, and is left out of the shares of the heat and of the medians.", "Wavevectors q are in the reciprocal axes of the conventional cell.", "The vibrations are calculated without spin–orbit coupling, which can shift them with such heavy atoms.", "The remaining notes are on the crystal's structure and ground state.", "The gap in r²SCAN is typically 20 to 30% too narrow, by our tests.", "With spin–orbit coupling a gap in r²SCAN is usually too narrow, so it needn't be nearer the real one than the gap without."], "structure": {"origin_choice": 2, "cell": {"a": 3.977, "c": 6.772}, "sites": [["Th", "2c", 0.25, 0.25, 0.1995], ["O", "2a", 0.75, 0.25, 0], ["S", "2c", 0.25, 0.25, 0.6393]], "relaxed_in": "r²SCAN", "starting_structure": "a measured one from the Crystallography Open Database"}, "values": {"conductivity_W_per_m_K": 4.9, "conductivity_by_axis_W_per_m_K": {"a": 5.7, "b": 5.7, "c": 3.3}, "isotopically_pure_conductivity_W_per_m_K": 4.9, "conductivity_in_100_nm_grains_W_per_m_K": 3.5, "conductivity_by_axis_within_one_100_nm_grain_W_per_m_K": {"a": 4.2, "b": 4.2, "c": 2.1}, "frequency_below_which_heat_is_carried_in_100_nm_grains_cm-1": {"50%": 91, "90%": 372}, "percent_of_heat_by_the_lowest_three_branches_in_100_nm_grains": 54, "lattice_thermal_diffusivity_mm2_per_s": 2.2, "isochoric_heat_capacity_MJ_per_m3_K": 2.24, "heat_carriers": {"median_free_path_nm": 17, "median_speed_km_per_s": 2.6, "median_lifetime_ps": 6.6, "percent_of_heat_capacity_that_carries_half_the_heat": 1.5}, "frequency_below_which_heat_is_carried_cm-1": {"50%": 63, "90%": 336}, "percent_of_heat_by_frequency_cm-1": {"0 to 50": 42, "50 to 100": 26, "100 to 150": 10, "150 to 200": 4, "200 to 250": 4, "250 to 300": 2, "300 to 350": 3, "350 to 400": 4, "over 400": 5}, "percent_of_heat_by_branch": {"1": 21, "2": 19, "3": 28, "4": 6, "5": 6, "6": 1, "7 to 18": 20}, "modes_that_carry_the_most_heat": [{"branch": 3, "at": "q = (1/15, 0, 0)", "equivalent_wavevectors": 4, "frequency_cm-1": 30, "speed_km_per_s": 5.2, "lifetime_ps": 94, "percent_of_heat": 7.6}, {"branch": 3, "at": "q = (1/15, 0, 1/9)", "equivalent_wavevectors": 8, "frequency_cm-1": 40, "speed_km_per_s": 4.9, "lifetime_ps": 29, "percent_of_heat": 3.6}, {"branch": 1, "at": "q = (1/15, 0, 1/9)", "equivalent_wavevectors": 8, "frequency_cm-1": 20, "speed_km_per_s": 2.5, "lifetime_ps": 88, "percent_of_heat": 2.8}, {"branch": 3, "at": "q = (0, 0, 1/9)", "equivalent_wavevectors": 2, "frequency_cm-1": 26, "speed_km_per_s": 4.7, "lifetime_ps": 72, "percent_of_heat": 2.3}, {"branch": 1, "at": "q = (1/15, 0, 0)", "equivalent_wavevectors": 4, "frequency_cm-1": 16, "speed_km_per_s": 2.8, "lifetime_ps": 82, "percent_of_heat": 1.9}, {"branch": 3, "at": "q = (1/15, 1/15, 0)", "equivalent_wavevectors": 4, "frequency_cm-1": 42, "speed_km_per_s": 5.1, "lifetime_ps": 24, "percent_of_heat": 1.6}, {"branch": 3, "at": "q = (1/15, 1/15, 1/9)", "equivalent_wavevectors": 8, "frequency_cm-1": 49, "speed_km_per_s": 4.8, "lifetime_ps": 15, "percent_of_heat": 1.6}, {"branch": 2, "at": "q = (1/15, 1/15, 1/9)", "equivalent_wavevectors": 8, "frequency_cm-1": 28, "speed_km_per_s": 2.8, "lifetime_ps": 44, "percent_of_heat": 1.6}], "heat_capacity_weighted_anharmonic_linewidth_percent_of_frequency": 3.0, "cubic_forces_at_classical_thermal_displacements_percent_of_harmonic": 17, "four_phonon_percent_of_heat_carrying_phonons_scattering": 8, "tunnelling_percent_of_conductivity": 4}, "ground_state": {"method": "r²SCAN", "program": "dft", "energy_above_hull_meV_per_atom": 0, "magnetic_order": "none"}, "notes_on_the_results": {"notes": ["The conductivity would be 8% higher without four-phonon scattering, and unchanged in the relaxation-time approximation.", "Our own correction for the longest sound waves, which phono3py's mesh samples poorly, gives 11% of the conductivity.", "The grains' walls are taken to scatter every phonon. The conductivity in grains includes 0.18 W/(m K) of tunnelling, which was calculated again with the walls' scattering added to the modes' widths. The values by axis within one grain include tunnelling.", "Tunnelling isn't calculated again for the mean values without four-phonon scattering and with one isotope of each element, but is held at 0.18 W/(m K).", "By the fitted force constants, the lowest optical mode at Γ is 93 cm⁻¹, moving the atoms mostly perpendicular to c, with 99% of its kinetic energy on Th; and the lowest mode of the waves that double the cell, at Z, is 49 cm⁻¹, moving the atoms mostly perpendicular to c, with 93% of its kinetic energy on Th. A mode can be low because its atoms are heavy, so these shares needn't show which atom is held most loosely.", "A separate calculation of its harmonic spectrum, by frozen waves, found no imaginary mode at its own wavevectors."]}, "run_times": {"this_property": ["Drawing of randomly displaced supercells: 1 s on 4 vCPUs (AMD EPYC).", "r²SCAN single point, 106 runs: from 10 s (18 atoms, 18 k-points) to 25 s (30 atoms, 16 k-points) on 4 vCPUs, summing to 31 min.", "r²SCAN single point, 6 runs (30 atoms): from 10 s (18 k-points) to 15 s (3×3×3 k-mesh) on 16 vCPUs (AMD EPYC), summing to 75 s.", "r²SCAN DFPT permittivity and Born charges with their ground state (6 atoms, 128 k-points, further k-points of its own for the field's response): 68 s on 4 vCPUs (Intel Xeon).", "phono3py and FourPhonon, phonon Boltzmann transport with three-phonon scattering and randomly sampled four-phonon processes, after a fit of force constants to given forces (6 atoms, 2,025 three-phonon q-points): 3.8 min on 16 vCPUs (AMD EPYC).", "Together these used 3.5 vCPU-hours."]}}